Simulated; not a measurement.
{"formula": "CdIn2Te4", "space_group": "I-4", "property": "the gap and the moments in a hybrid functional", "method": {"name": "a hybrid functional, starting from the crystal as relaxed in r²SCAN+rVV10", "program": "dft", "settings": {"hybrid": "B3LYP"}, "run_in": "B3LYP", "as_run": ["The DFT code calculated the crystal as relaxed in r²SCAN+rVV10, with no atom moved, in B3LYP, which has 20% exact exchange at every range, with parameters fitted to molecules."], "in_general": "Bands and any moments are made self-consistent in the hybrid from the ground state's magnetic order, with atoms held and without spin–orbit coupling. The less a crystal screens, the more exact exchange it needs. In our tests against 125 nonmagnetic solids' measured gaps, HSE06 was mostly nearer where PBE0 gave under 5 eV, which averaged 0.5 too wide. PBE0 was nearer above. Beyond 6.5 eV both fell short. The DFT code gives the levels and the moments, and our own scripts find the band edges among them.", "caveats": ["Spin–orbit coupling, which is left out, may narrow this gap. In our tests on 257 tellurides, pooled over methods from PBE and r²SCAN to hybrids and G₀W₀, it took 0.2 eV off the gap in the median, and up to 0.6."]}, "notes": ["The DFT code calculated the crystal as relaxed in r²SCAN+rVV10, with no atom moved, in B3LYP, which has 20% exact exchange at every range, with parameters fitted to molecules."], "values": {"band_gap_by_B3LYP_in_eV": 1.92}, "structure": {"cell": {"a": 6.292, "c": 12.475}, "sites": [["Cd", "2a", 0, 0, 0], ["In", "2b", 0, 0, 0.5], ["In", "2c", 0, 0.5, 0.25], ["Te", "8g", 0.2236, 0.2721, 0.6376]], "relaxed_in": "r²SCAN+rVV10", "starting_structure": "a measured one from the Crystallography Open Database"}, "notes_on_the_results": {"notes": ["Band gap (B3LYP): 1.92 eV, direct, at Γ. Spin–orbit coupling, which is left out, may narrow this gap. In our tests on 257 tellurides, pooled over methods from PBE and r²SCAN to hybrids and G₀W₀, it took 0.2 eV off the gap in the median, and up to 0.6. r²SCAN+rVV10's own gap is 1.34 eV, and direct."]}, "run_times": {"this_calculation": ["B3LYP single point with band energies (7 atoms, 75 k-points, bands at 5 k-points): 36 s on 16 vCPUs (AMD EPYC)."]}}